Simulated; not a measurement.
{"formula": "Sr2NiTiO6", "space_group": "Fm-3m", "property": "spin–orbit splittings at the band edges", "method": {"name": "r²SCAN with spin–orbit coupling", "program": "dft", "known_error": "In our tests on 11 semiconductors with no atom heavier than tellurium, r²SCAN's split-off energies were typically 5% under the measured ones (in Carrier and Wei, arXiv:cond-mat/0403409), while its gaps are usually too narrow, and its spin splittings have had only one test against measurement (Sakano et al., arXiv:1205.3005)."}, "notes": ["The bands, and so the gap, were made self-consistent with spin–orbit coupling, with no atom moved.", "The crystal has an inversion, which with time reversal keeps every level twofold, so no band's spins are split.", "The remaining notes are on the crystal's structure and ground state.", "In a compound of low-spin Fe, Co or Ni without moments, the gap in r²SCAN+U can be too wide as well as too narrow."], "structure": {"cell": {"a": 7.644}, "sites": [["Sr", "8c", 0.25, 0.25, 0.25], ["Ni", "4a", 0, 0, 0], ["Ti", "4b", 0.5, 0.5, 0.5], ["O", "24e", 0.2453, 0, 0]], "relaxed_in": "r²SCAN+U (U = 2.4 eV on Ni and 1.4 eV on Ti)", "starting_structure": "a calculated one from the Alexandria database"}, "values": {"r²SCAN_gap_without_the_coupling_eV": 0.55, "r²SCAN_gap_with_the_coupling_eV": 0.54, "valence_top_at": "Γ", "conduction_bottom_at": "X", "valence_split_off_energy_eV": 0.019, "valence_spin_splitting_meV": 0, "valence_spin_splitting_coefficient_α_eV_Å": 0, "conduction_spin_splitting_meV": 0, "conduction_spin_splitting_coefficient_α_eV_Å": 0}, "ground_state": {"method": "r²SCAN+U", "program": "dft", "energy_above_hull_meV_per_atom": 68, "magnetic_order": "none"}, "notes_on_the_results": {"notes": ["Without the coupling, the valence edge at Γ is a threefold level. With it, the edge there is fourfold, counting spins, and a twofold level lies 19 meV lower, which is the split-off energy.", "Without the coupling, the conduction edge isn't a threefold level that lies clear of the other bands, so it gets no split-off energy."]}, "run_times": {"this_property": ["r²SCAN single point, 2 runs (10 atoms): 6 s (5×5×5 k-mesh) and 7 s (7×7×7 k-mesh) on 4 vCPUs (AMD EPYC).", "r²SCAN single point with band energies, 2 runs (10 atoms, 6×6×6 k-mesh): 5 s (bands at 6 k-points) and 8 s (bands at 46 k-points) on 4 vCPUs (AMD EPYC).", "r²SCAN+SOC single point with band energies (10 atoms, 5×5×5 k-mesh, with a search for the band edges over many further k-points): 6 s on 16 vCPUs (AMD EPYC).", "Together these used 3.3 vCPU-minutes."]}}